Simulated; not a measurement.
{"formula": "C20H25NO4", "space_group": "P1", "property": "spin–orbit splittings at the band edges", "method": {"name": "r²SCAN with spin–orbit coupling", "program": "dft", "known_error": "In our tests on 11 semiconductors with no atom heavier than tellurium, r²SCAN's split-off energies were typically 5% under the measured ones (in Carrier and Wei, arXiv:cond-mat/0403409), while its gaps are usually too narrow, and its spin splittings have had only one test against measurement (Sakano et al., arXiv:1205.3005)."}, "notes": ["The bands, and so the gap, were made self-consistent with spin–orbit coupling, with no atom moved.", "Coordinates of k are in the reciprocal axes of the conventional cell.", "The remaining notes are on the crystal's structure and ground state.", "In a crystal of molecules, the gap in r²SCAN+rVV10 was typically 35 to 45% narrower than by G₀W₀ in our tests."], "structure": {"cell": {"a": 6.197, "b": 6.277, "c": 11.754, "alpha": 100.54, "beta": 97.39, "gamma": 92.37}, "sites": [["C", "1a", 0, 0, 0], ["C", "1a", 0.0142, 0.1243, 0.8036], ["C", "1a", 0.0283, 0.3862, 0.6881], ["C", "1a", 0.0513, 0.1873, 0.9376], ["C", "1a", 0.087, 0.5668, 0.6334], ["C", "1a", 0.1478, 0.2942, 0.7678], ["C", "1a", 0.1677, 0.8291, 0.9929], ["C", "1a", 0.2062, 0.9225, 0.5357], ["C", "1a", 0.2515, 0.3469, 0.3423], ["C", "1a", 0.3048, 0.6502, 0.6496], ["C", "1a", 0.3533, 0.3372, 0.8495], ["C", "1a", 0.3629, 0.8271, 0.6022], ["C", "1a", 0.4116, 0.3514, 0.0574], ["C", "1a", 0.4247, 0.3956, 0.2686], ["C", "1a", 0.4908, 0.6375, 0.2938], ["C", "1a", 0.6174, 0.2565, 0.2851], ["C", "1a", 0.7715, 0.8963, 0.9506], ["C", "1a", 0.8073, 0.2741, 0.6693], ["C", "1a", 0.9305, 0.6637, 0.5658], ["C", "1a", 0.9907, 0.8391, 0.517], ["H", "1a", -0.0009, 0.0721, 0.0918], ["H", "1a", 0.0688, 0.9615, 0.775], ["H", "1a", 0.1159, 0.6962, 0.0338], ["H", "1a", 0.114, 0.4476, 0.3306], ["H", "1a", 0.1824, 0.7601, 0.9019], ["H", "1a", 0.1919, 0.1763, 0.3176], ["H", "1a", 0.254, 0.0613, 0.4998], ["H", "1a", 0.3291, 0.8941, 0.0368], ["H", "1a", 0.3211, 0.381, 0.4343], ["H", "1a", 0.3512, 0.728, 0.2685], ["H", "1a", 0.4152, 0.5072, 0.87], ["H", "1a", 0.4299, 0.5724, 0.6969], ["H", "1a", 0.4835, 0.2402, 0.8172], ["H", "1a", 0.5307, 0.892, 0.6172], ["H", "1a", 0.54, 0.6904, 0.3876], ["H", "1a", 0.5626, 0.0845, 0.2617], ["H", "1a", 0.6244, 0.6744, 0.2473], ["H", "1a", 0.6889, 0.291, 0.377], ["H", "1a", 0.6506, 0.0181, 0.9509], ["H", "1a", 0.7412, 0.29, 0.2318], ["H", "1a", 0.7241, 0.779, 0.0025], ["H", "1a", 0.7661, 0.8091, 0.8604], ["H", "1a", 0.7623, 0.6004, 0.5523], ["H", "1a", 0.8676, 0.9123, 0.465], ["H", "1a", 0.9469, 0.3197, 0.9642], ["O", "1a", 0.3088, 0.3306, 0.1486], ["O", "1a", 0.596, 0.4326, 0.0619], ["O", "1a", 0.646, 0.2936, 0.6034], ["O", "1a", 0.8003, 0.1323, 0.7451], ["N", "1a", 0.2842, 0.2694, 0.9541]], "relaxed_in": "r²SCAN+rVV10", "starting_structure": "a measured one from the Crystallography Open Database"}, "values": {"r²SCAN_gap_without_the_coupling_eV": 3.09, "r²SCAN_gap_with_the_coupling_eV": 3.09, "valence_top_at": "zone-boundary point k = (0, 0, 0.5)", "conduction_bottom_at": "zone-boundary point k = (0.5, 0, 0)", "valence_spin_splitting_meV": 0, "valence_spin_splitting_coefficient_α_eV_Å": "under 0.05", "conduction_spin_splitting_meV": 0, "conduction_spin_splitting_coefficient_α_eV_Å": "under 0.05"}, "ground_state": {"method": "r²SCAN+rVV10", "program": "dft", "energy_above_hull_meV_per_atom": 150, "magnetic_order": "none"}, "notes_on_the_results": {"notes": ["Without the coupling, neither edge is a threefold level that lies clear of the other bands, so no split-off energy is given.", "Spins at the valence edge: the band's two branches lie within 1 meV of each other. Near the zone-boundary point k = (0, 0, 0.5) they have no splitting that is linear in k, or one with a coefficient under 0.05 eV Å.", "Spins at the conduction edge: the band's two branches lie within 1 meV of each other. Near the zone-boundary point k = (0.5, 0, 0) they have no splitting that is linear in k, or one with a coefficient under 0.05 eV Å.", "The remaining notes are on the crystal's structure and ground state.", "Its volume ends 5% smaller than in the measured structure from which it began. The calculation leaves out thermal and zero-point expansion."]}, "run_times": {"this_property": ["r²SCAN single point, 2 runs (50 atoms): 10 s (24 k-points) and 37 s (96 k-points) on 16 vCPUs (Intel Xeon).", "r²SCAN single point with band energies, 2 runs (50 atoms, 24 k-points): 24 s (bands at 52 k-points) and 34 s (bands at 107 k-points) on 16 vCPUs.", "r²SCAN+SOC single point with band energies (50 atoms, 24 k-points, with a search for the band edges over many further k-points): 1.9 min on 16 vCPUs (AMD EPYC).", "Together these used 58 vCPU-minutes."]}}